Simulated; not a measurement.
{"material": "amorphous Ti₀.₉Si₀.₁O₂ on Si₃Ge", "family": "amorphous insulators on silicon, germanium and other cubic channels", "design": {"channel": "Si3Ge", "host": "Ti", "guest": "Si", "share": 0.1, "nitrogen": 0}, "what": "one periodic stack of amorphous Ti₀.₉Si₀.₁O₂ and Si₃Ge(001), with two interfaces", "formula": "Ti36Ge24O96Si68", "method": "A stack is periodic, with two abrupt interfaces on Si₃Ge(001), and has no native oxide, interlayer, hydrogen or fixed charge. The insulator has just enough extra anions to take the electrons of the faces' cut bonds. The channel is an unstrained, ordered cell of eight atoms, and not a random alloy. The insulator was melted and quenched between the faces by the learned potential PET-MAD, with every mass set to 25 u, under restraints that keep the channel whole, its back bonds free of anions, the anions apart and the film unpolarised. Then r²SCAN relaxed it for up to about eight steps at one k-point, with the channel's inner planes held, and lined up the two sides by the potentials at their atoms. The insulator's edges are medians over 6 cells of the glass alone, which PET-MAD quenched and r²SCAN relaxed. They are from PBE0 with 1/ε∞ of exact exchange, in one snapshot of PET-MAD's zero-point and 300 K vibrations. The channel's edges are HSE06's at r²SCAN's lattice, with the valence edge raised as spin–orbit coupling raises r²SCAN's. The code is our DFT code, but for the channel's lattice and spin–orbit shift and the glass's ε∞, which are VASP's.", "check_against_measurements": {"summary": "This method failed its check, against internal photoemission from one group on 12 channels and photoemission from seven groups on silicon. Between channels, a change in the insulator's conduction edge over the channel's valence edge was 0.68 eV off (root mean square), where 0.5 was allowed and predicting no change gives 0.70. A change of insulator was 0.69 eV off for electrons, against 0.64, and 0.87 for holes, against 0.92. Without silica, both were about twice as far off as predicting no change. Against internal photoemission, the conduction edges of insulators other than silica lay 0.5 eV too low on silicon, on average, and 0.5 eV too high on germanium. Barriers for holes were 0.7 eV too high on average, and Al₂O₃'s and HfO₂'s on silicon 0.9 to 2.3 eV too high. Nine of the alloy channels weren't compared, SiGe among them. The channel's gap, which the barrier for electrons subtracts, is unchecked, as are the density, the permittivity and the bonds.", "properties": {}}, "caveats": ["The potential feels no long-range field, and it sets where the ions near the interface end up, and so the interface's dipole. Melting eight pairs again in r²SCAN moved their mean barriers by up to 0.7 eV, and the standard errors leave that out.", "A stack has a gap if r²SCAN gives it over 0.3 eV at its one k-point. The others are averaged in, and the mean is unsound if they are the majority.", "By our own rule, a cell is partly crystallised if its cations' strongest Bragg peak is over half a perfect crystal's. Glassy ones have 0.15 to 0.4 of it, and some lie between.", "The hybrid's gaps of these glasses can miss those of real films by about 2 eV either way. Silica's is 9.9 eV against a measured 8.9 (Afanas'ev and Stesmans, 2000)."], "against_photoemission": "This very pair wasn't compared. In the check's TiO₂ on Si, the barrier for holes is 1.13 eV above one group's measured value. This design may miss by another amount.", "this_stack": {"electron_barrier_ev": 0.386, "hole_barrier_ev": 3.699, "r2scan_gap_at_one_k_point_ev": 0.067}, "mean_of_all_stacks": {"electron_barrier_ev": 0.459, "hole_barrier_ev": 3.626, "percent_with_a_gap": 50.0}, "partly_crystallised": false, "strongest_bragg_peak_of_the_cations": 0.199, "mean_atom_of_the_channel_faces": {"bonds_to_insulator_anions": 2.125, "bonds_to_insulator_cations": 0.0, "bonds_along_the_face": 0.0, "share_with_under_four_bonds": 0.0}, "largest_force_left_ev_angstrom": 0.104, "quench_ps": 13.8, "structure_from_learned_potential": {"lattice_angstrom": [[10.99, 0.0, 0.0], [0.0, 10.99, 0.0], [0.0, 0.0, 31.403]], "sites_fractional": [["Si", 0.0157, 0.0177, 0.4387], ["Si", 0.221, 0.2234, 0.4398], ["Si", 0.0172, 0.5331, 0.4405], ["Si", 0.2283, 0.7289, 0.4418], ["Si", 0.5287, 0.0504, 0.4513], ["Si", 0.7434, 0.2209, 0.4356], ["Si", 0.539, 0.5198, 0.4437], ["Si", 0.7172, 0.7498, 0.4363], ["Ge", 0.1194, 0.3773, 0.3983], ["Si", 0.3796, 0.1254, 0.3982], ["Ge", 0.1232, 0.8697, 0.3967], ["Si", 0.3797, 0.6223, 0.4006], ["Ge", 0.6261, 0.3691, 0.3967], ["Si", 0.8836, 0.1238, 0.3918], ["Ge", 0.6054, 0.8872, 0.3934], ["Si", 0.8738, 0.6385, 0.3968], ["Si", 0.0022, 0.2537, 0.35], ["Ge", 0.2538, 0.9991, 0.3522], ["Si", 0.9984, 0.7514, 0.3503], ["Ge", 0.2538, 0.4996, 0.3531], ["Si", 0.497, 0.2498, 0.3514], ["Ge", 0.75, 0.9979, 0.35], ["Si", 0.4949, 0.7469, 0.3512], ["Ge", 0.7539, 0.5014, 0.352], ["Si", 0.1236, 0.1264, 0.3062], ["Si", 0.3764, 0.3736, 0.3062], ["Si", 0.1236, 0.6264, 0.3062], ["Si", 0.3764, 0.8736, 0.3062], ["Si", 0.6236, 0.1264, 0.3062], ["Si", 0.8764, 0.3736, 0.3062], ["Si", 0.6236, 0.6264, 0.3062], ["Si", 0.8764, 0.8736, 0.3062], ["Si", 0.9986, 0.0014, 0.2634], ["Si", 0.2514, 0.2486, 0.2634], ["Si", 0.9986, 0.5014, 0.2634], ["Si", 0.2514, 0.7486, 0.2634], ["Si", 0.4986, 0.0014, 0.2634], ["Si", 0.7514, 0.2486, 0.2634], ["Si", 0.4986, 0.5014, 0.2634], ["Si", 0.7514, 0.7486, 0.2634], ["Ge", 0.1236, 0.3736, 0.2197], ["Si", 0.3764, 0.1264, 0.2197], ["Ge", 0.1236, 0.8736, 0.2197], ["Si", 0.3764, 0.6264, 0.2197], ["Ge", 0.6236, 0.3736, 0.2197], ["Si", 0.8764, 0.1264, 0.2197], ["Ge", 0.6236, 0.8736, 0.2197], ["Si", 0.8764, 0.6264, 0.2197], ["Si", 0.9986, 0.2486, 0.175], ["Ge", 0.2514, 0.0014, 0.175], ["Si", 0.9986, 0.7486, 0.175], ["Ge", 0.2514, 0.5014, 0.175], ["Si", 0.4986, 0.2486, 0.175], ["Ge", 0.7514, 0.0014, 0.175], ["Si", 0.4986, 0.7486, 0.175], ["Ge", 0.7514, 0.5014, 0.175], ["Si", 0.1236, 0.1264, 0.1312], ["Si", 0.3764, 0.3736, 0.1312], ["Si", 0.1236, 0.6264, 0.1312], ["Si", 0.3764, 0.8736, 0.1312], ["Si", 0.6236, 0.1264, 0.1312], ["Si", 0.8764, 0.3736, 0.1312], ["Si", 0.6236, 0.6264, 0.1312], ["Si", 0.8764, 0.8736, 0.1312], ["Si", 0.9957, 0.0034, 0.0878], ["Si", 0.2471, 0.2521, 0.0888], ["Si", 0.9946, 0.5072, 0.0868], ["Si", 0.2512, 0.7483, 0.0879], ["Si", 0.4969, 0.0046, 0.0887], ["Si", 0.7497, 0.2476, 0.088], ["Si", 0.4991, 0.5049, 0.0897], ["Si", 0.746, 0.7516, 0.088], ["Ge", 0.1209, 0.3769, 0.0449], ["Si", 0.3734, 0.1296, 0.0463], ["Ge", 0.1131, 0.8644, 0.0457], ["Si", 0.3873, 0.6344, 0.0453], ["Ge", 0.6155, 0.3718, 0.0477], ["Si", 0.8771, 0.1324, 0.0426], ["Ge", 0.6206, 0.8804, 0.0453], ["Si", 0.8622, 0.6283, 0.0422], ["Si", 0.9814, 0.2753, 0.9997], ["Ge", 0.2234, 0.018, 0.0062], ["Si", 0.9663, 0.7693, 0.0001], ["Ge", 0.2786, 0.4845, 0.0056], ["Si", 0.478, 0.2688, 0.0034], ["Ge", 0.7639, 0.9872, 0.9988], ["Si", 0.4955, 0.7687, 0.9988], ["Ge", 0.7481, 0.4774, 0.9981], ["Ti", 0.7445, 0.1576, 0.5923], ["Ti", 0.8462, 0.8349, 0.7435], ["Si", 0.9809, 0.4841, 0.8576], ["O", 0.4863, 0.849, 0.8865], ["Ti", 0.492, 0.1602, 0.6627], ["O", 0.3278, 0.5581, 0.626], ["O", 0.3591, 0.8199, 0.6316], ["O", 0.7509, 0.5172, 0.5411], ["O", 0.7746, 0.0335, 0.555], ["O", 0.4737, 0.3356, 0.899], ["O", 0.6994, 0.2427, 0.8915], ["O", 0.6065, 0.1254, 0.6235], ["O", 0.8998, 0.9904, 0.7603], ["Ti", 0.1079, 0.145, 0.9326], ["Ti", 0.5697, 0.8405, 0.7419], ["Si", 0.9586, 0.0329, 0.8514], ["Ti", 0.4829, 0.1448, 0.7694], ["O", 0.4467, 0.7407, 0.7691], ["O", 0.2173, 0.3658, 0.588], ["O", 0.0379, 0.7719, 0.8656], ["Ti", 0.2296, 0.4955, 0.8046], ["O", 0.6287, 0.0275, 0.8549], ["Ti", 0.7128, 0.7195, 0.6723], ["O", 0.5933, 0.4276, 0.7426], ["Ti", 0.8702, 0.7455, 0.8486], ["O", 0.0051, 0.0572, 0.8988], ["O", 0.4347, 0.3064, 0.6452], ["O", 0.6335, 0.633, 0.451], ["Ti", 0.1842, 0.8095, 0.8432], ["O", 0.5092, 0.5154, 0.5825], ["O", 0.8757, 0.8755, 0.9841], ["O", 0.6941, 0.8946, 0.7777], ["O", 0.5562, 0.1997, 0.9676], ["O", 0.6716, 0.0953, 0.4496], ["Ti", 0.6094, 0.1249, 0.9182], ["Ti", 0.3744, 0.4009, 0.6028], ["Ti", 0.1978, 0.2445, 0.7237], ["O", 0.1204, 0.1176, 0.4504], ["O", 0.862, 0.1753, 0.6353], ["O", 0.2762, 0.3977, 0.8462], ["O", 0.1788, 0.6157, 0.7381], ["O", 0.956, 0.9752, 0.4839], ["Ti", 0.4558, 0.9981, 0.8471], ["O", 0.8009, 0.6614, 0.6238], ["O", 0.1576, 0.3357, 0.7688], ["O", 0.1104, 0.1327, 0.9948], ["O", 0.2385, 0.562, 0.9583], ["O", 0.0219, 0.822, 0.7292], ["Ti", 0.8561, 0.3886, 0.5178], ["O", 0.4478, 0.7677, 0.5549], ["O", 0.4194, 0.1688, 0.8257], ["O", 0.3537, 0.2023, 0.7389], ["O", 0.0018, 0.2618, 0.7101], ["Ti", 0.4933, 0.5669, 0.7447], ["Ti", 0.852, 0.6374, 0.5718], ["O", 0.2636, 0.264, 0.4878], ["O", 0.1014, 0.6179, 0.6611], ["O", 0.83, 0.3362, 0.7785], ["O", 0.0072, 0.2686, 0.9485], ["O", 0.9938, 0.5512, 0.5728], ["O", 0.2271, 0.2186, 0.9036], ["O", 0.2291, 0.0023, 0.9477], ["O", 0.8678, 0.1377, 0.8312], ["O", 0.7539, 0.8226, 0.4799], ["Ti", 0.2831, 0.7469, 0.751], ["O", 0.4868, 0.161, 0.4857], ["O", 0.339, 0.0309, 0.539], ["O", 0.3589, 0.0542, 0.6588], ["O", 0.0848, 0.5161, 0.8921], ["O", 0.4791, 0.9848, 0.7829], ["Ti", 0.3514, 0.2685, 0.8707], ["Ti", 0.387, 0.8797, 0.5179], ["O", 0.2001, 0.8556, 0.784], ["O", 0.8558, 0.6888, 0.7044], ["O", 0.9513, 0.4794, 0.483], ["Ti", 0.9851, 0.3789, 0.7597], ["O", 0.0299, 0.704, 0.9598], ["O", 0.2358, 0.659, 0.8231], ["O", 0.9795, 0.3777, 0.639], ["O", 0.5295, 0.4598, 0.4915], ["O", 0.3816, 0.3699, 0.9864], ["O", 0.272, 0.8509, 0.7062], ["Ti", 0.3723, 0.1895, 0.5228], ["O", 0.8838, 0.7899, 0.5516], ["O", 0.4948, 0.9135, 0.698], ["O", 0.8654, 0.7389, 0.7912], ["O", 0.783, 0.326, 0.6919], ["O", 0.5358, 0.5797, 0.8875], ["O", 0.1262, 0.6263, 0.456], ["O", 0.2252, 0.3827, 0.6868], ["Ti", 0.141, 0.6417, 0.9233], ["O", 0.9195, 0.352, 0.8638], ["O", 0.4447, 0.0726, 0.9022], ["Ti", 0.7378, 0.0273, 0.812], ["O", 0.2777, 0.7978, 0.4845], ["O", 0.7921, 0.288, 0.4788], ["Ti", 0.6104, 0.4333, 0.896], ["O", 0.5765, 0.181, 0.7152], ["Ti", 0.0522, 0.4034, 0.5887], ["O", 0.6967, 0.4692, 0.9448], ["Ti", 0.441, 0.6919, 0.6072], ["O", 0.5038, 0.9307, 0.4817], ["Si", 0.9083, 0.2802, 0.6688], ["Ti", 0.6936, 0.3022, 0.7396], ["O", 0.0431, 0.4826, 0.81], ["Ti", 0.7806, 0.2967, 0.8404], ["O", 0.6585, 0.1812, 0.789], ["Ti", 0.8366, 0.9143, 0.518], ["O", 0.6789, 0.4244, 0.8425], ["O", 0.0724, 0.9997, 0.8212], ["O", 0.5871, 0.7103, 0.9641], ["O", 0.3784, 0.5011, 0.7794], ["O", 0.9659, 0.3103, 0.5516], ["Ti", 0.3405, 0.9022, 0.919], ["O", 0.1429, 0.0835, 0.7324], ["O", 0.8757, 0.3803, 0.0015], ["O", 0.5732, 0.7068, 0.6385], ["O", 0.7044, 0.2977, 0.5621], ["O", 0.8535, 0.9287, 0.8471], ["O", 0.3886, 0.6045, 0.7035], ["Ti", 0.5883, 0.4236, 0.5445], ["Si", 0.3663, 0.9103, 0.6717], ["Ti", 0.0701, 0.9669, 0.7608], ["O", 0.2469, 0.7673, 0.9038], ["O", 0.6214, 0.6797, 0.7248], ["O", 0.7323, 0.7574, 0.8828], ["Ti", 0.244, 0.5412, 0.6792], ["O", 0.8771, 0.5847, 0.8616], ["O", 0.9696, 0.5037, 0.7279], ["O", 0.2961, 0.9435, 0.8579], ["O", 0.7221, 0.8678, 0.6983], ["O", 0.4491, 0.3082, 0.5575], ["Ti", 0.0213, 0.6548, 0.7085], ["O", 0.3987, 0.8542, 0.9729], ["O", 0.7053, 0.0205, 0.9471], ["Ti", 0.5894, 0.7256, 0.9046]]}, "structure_after_r2scan": {"lattice_angstrom": [[10.99, 0.0, 0.0], [0.0, 10.99, 0.0], [0.0, 0.0, 31.403]], "sites_fractional": [["Si", 0.0181, 0.0154, 0.437], ["Si", 0.2218, 0.2225, 0.4376], ["Si", 0.0191, 0.5291, 0.4375], ["Si", 0.228, 0.7263, 0.4394], ["Si", 0.5252, 0.0421, 0.446], ["Si", 0.7413, 0.2189, 0.4338], ["Si", 0.5413, 0.5194, 0.442], ["Si", 0.7214, 0.7469, 0.4349], ["Ge", 0.1205, 0.3754, 0.3964], ["Si", 0.378, 0.1264, 0.3966], ["Ge", 0.1238, 0.8682, 0.3952], ["Si", 0.3819, 0.6218, 0.4003], ["Ge", 0.6261, 0.3688, 0.3957], ["Si", 0.8841, 0.1223, 0.3917], ["Ge", 0.6084, 0.8849, 0.393], ["Si", 0.8755, 0.6372, 0.396], ["Si", 0.0013, 0.2519, 0.3493], ["Ge", 0.2534, 0.9998, 0.3512], ["Si", 0.9982, 0.7506, 0.3494], ["Ge", 0.2551, 0.5008, 0.3522], ["Si", 0.4968, 0.2497, 0.3505], ["Ge", 0.7506, 0.9984, 0.3493], ["Si", 0.4956, 0.7468, 0.3507], ["Ge", 0.7541, 0.5017, 0.3514], ["Si", 0.1236, 0.1264, 0.3062], ["Si", 0.3764, 0.3736, 0.3062], ["Si", 0.1236, 0.6264, 0.3062], ["Si", 0.3764, 0.8736, 0.3062], ["Si", 0.6236, 0.1264, 0.3062], ["Si", 0.8764, 0.3736, 0.3062], ["Si", 0.6236, 0.6264, 0.3062], ["Si", 0.8764, 0.8736, 0.3062], ["Si", 0.9986, 0.0014, 0.2634], ["Si", 0.2514, 0.2486, 0.2634], ["Si", 0.9986, 0.5014, 0.2634], ["Si", 0.2514, 0.7486, 0.2634], ["Si", 0.4986, 0.0014, 0.2634], ["Si", 0.7514, 0.2486, 0.2634], ["Si", 0.4986, 0.5014, 0.2634], ["Si", 0.7514, 0.7486, 0.2634], ["Ge", 0.1236, 0.3736, 0.2197], ["Si", 0.3764, 0.1264, 0.2197], ["Ge", 0.1236, 0.8736, 0.2197], ["Si", 0.3764, 0.6264, 0.2197], ["Ge", 0.6236, 0.3736, 0.2197], ["Si", 0.8764, 0.1264, 0.2197], ["Ge", 0.6236, 0.8736, 0.2197], ["Si", 0.8764, 0.6264, 0.2197], ["Si", 0.9986, 0.2486, 0.175], ["Ge", 0.2514, 0.0014, 0.175], ["Si", 0.9986, 0.7486, 0.175], ["Ge", 0.2514, 0.5014, 0.175], ["Si", 0.4986, 0.2486, 0.175], ["Ge", 0.7514, 0.0014, 0.175], ["Si", 0.4986, 0.7486, 0.175], ["Ge", 0.7514, 0.5014, 0.175], ["Si", 0.1236, 0.1264, 0.1312], ["Si", 0.3764, 0.3736, 0.1312], ["Si", 0.1236, 0.6264, 0.1312], ["Si", 0.3764, 0.8736, 0.1312], ["Si", 0.6236, 0.1264, 0.1312], ["Si", 0.8764, 0.3736, 0.1312], ["Si", 0.6236, 0.6264, 0.1312], ["Si", 0.8764, 0.8736, 0.1312], ["Si", 0.9974, 0.0019, 0.0873], ["Si", 0.2474, 0.2506, 0.0885], ["Si", 0.9959, 0.5049, 0.0864], ["Si", 0.2537, 0.7466, 0.0874], ["Si", 0.4981, 0.0023, 0.0883], ["Si", 0.7513, 0.2462, 0.088], ["Si", 0.5022, 0.5026, 0.0895], ["Si", 0.7472, 0.7501, 0.0875], ["Ge", 0.1195, 0.3725, 0.0435], ["Si", 0.3735, 0.1263, 0.0455], ["Ge", 0.1148, 0.8613, 0.0445], ["Si", 0.3918, 0.6321, 0.0442], ["Ge", 0.6185, 0.3694, 0.0466], ["Si", 0.8786, 0.1317, 0.0419], ["Ge", 0.6211, 0.878, 0.0437], ["Si", 0.8641, 0.6263, 0.0414], ["Si", 0.9835, 0.2687, 0.9969], ["Ge", 0.2194, 0.0188, 0.0063], ["Si", 0.967, 0.7676, 0.9991], ["Ge", 0.283, 0.4788, 0.0076], ["Si", 0.4782, 0.266, 0.0034], ["Ge", 0.7678, 0.9851, 0.999], ["Si", 0.5016, 0.7633, 0.996], ["Ge", 0.7536, 0.4742, 0.9977], ["Ti", 0.7524, 0.1499, 0.5906], ["Ti", 0.8607, 0.8384, 0.7367], ["Si", 0.993, 0.4922, 0.8539], ["O", 0.4799, 0.8374, 0.8798], ["Ti", 0.4998, 0.153, 0.6602], ["O", 0.3301, 0.5537, 0.6188], ["O", 0.3638, 0.8102, 0.6316], ["O", 0.7598, 0.508, 0.5377], ["O", 0.7837, 0.0265, 0.5532], ["O", 0.4729, 0.3335, 0.896], ["O", 0.7017, 0.2455, 0.8904], ["O", 0.6142, 0.115, 0.6214], ["O", 0.9204, 0.9907, 0.7441], ["Ti", 0.1078, 0.1389, 0.9289], ["Ti", 0.5857, 0.8355, 0.7356], ["Si", 0.9623, 0.0428, 0.843], ["Ti", 0.4836, 0.1441, 0.7693], ["O", 0.4511, 0.7339, 0.7583], ["O", 0.2277, 0.3524, 0.5832], ["O", 0.0422, 0.788, 0.8497], ["Ti", 0.2383, 0.4915, 0.7961], ["O", 0.6273, 0.0259, 0.8558], ["Ti", 0.7206, 0.7118, 0.6669], ["O", 0.6079, 0.4231, 0.7414], ["Ti", 0.8687, 0.7494, 0.8395], ["O", 0.0121, 0.0542, 0.8905], ["O", 0.444, 0.2987, 0.6418], ["O", 0.6365, 0.6316, 0.4495], ["Ti", 0.1984, 0.8014, 0.8421], ["O", 0.5199, 0.5086, 0.5806], ["O", 0.8782, 0.8746, 0.9819], ["O", 0.7032, 0.9074, 0.7708], ["O", 0.5566, 0.2033, 0.9656], ["O", 0.6665, 0.0951, 0.4463], ["Ti", 0.6115, 0.1234, 0.9186], ["Ti", 0.3825, 0.3932, 0.5993], ["Ti", 0.2047, 0.2461, 0.7186], ["O", 0.1227, 0.1155, 0.4484], ["O", 0.8703, 0.168, 0.6333], ["O", 0.2762, 0.3996, 0.8406], ["O", 0.2035, 0.6067, 0.732], ["O", 0.9626, 0.9669, 0.4825], ["Ti", 0.4509, 0.9944, 0.8464], ["O", 0.8049, 0.6292, 0.6213], ["O", 0.1622, 0.3453, 0.7626], ["O", 0.1075, 0.131, 0.9915], ["O", 0.2444, 0.5548, 0.959], ["O", 0.0466, 0.8054, 0.7358], ["Ti", 0.8647, 0.379, 0.5159], ["O", 0.444, 0.7614, 0.5525], ["O", 0.4195, 0.1673, 0.8263], ["O", 0.3564, 0.2081, 0.7386], ["O", 0.0067, 0.2641, 0.7077], ["Ti", 0.5047, 0.5596, 0.739], ["Ti", 0.8602, 0.6218, 0.5693], ["O", 0.2647, 0.2654, 0.4854], ["O", 0.1171, 0.6197, 0.6578], ["O", 0.8361, 0.3348, 0.7768], ["O", 0.0052, 0.2588, 0.9447], ["O", 0.003, 0.5359, 0.5676], ["O", 0.2298, 0.2152, 0.9013], ["O", 0.2251, 0.9966, 0.947], ["O", 0.8566, 0.142, 0.8286], ["O", 0.7553, 0.8225, 0.4785], ["Ti", 0.2818, 0.7519, 0.7533], ["O", 0.482, 0.1535, 0.4821], ["O", 0.3352, 0.0283, 0.5354], ["O", 0.3644, 0.0495, 0.6561], ["O", 0.1001, 0.527, 0.8867], ["O", 0.4827, 0.9838, 0.7832], ["Ti", 0.3479, 0.2739, 0.8678], ["Ti", 0.383, 0.8777, 0.5155], ["O", 0.2195, 0.8754, 0.786], ["O", 0.8841, 0.7152, 0.6917], ["O", 0.9563, 0.4692, 0.4798], ["Ti", 0.987, 0.3836, 0.7561], ["O", 0.0308, 0.7045, 0.9577], ["O", 0.2474, 0.6617, 0.8122], ["O", 0.9852, 0.3713, 0.6353], ["O", 0.5344, 0.4577, 0.49], ["O", 0.3827, 0.366, 0.985], ["O", 0.2768, 0.8505, 0.7056], ["Ti", 0.3727, 0.1864, 0.5199], ["O", 0.8877, 0.7761, 0.5501], ["O", 0.5011, 0.9115, 0.6952], ["O", 0.8533, 0.733, 0.7828], ["O", 0.7878, 0.3203, 0.6891], ["O", 0.5364, 0.5781, 0.8852], ["O", 0.1268, 0.6227, 0.4534], ["O", 0.2297, 0.3766, 0.679], ["Ti", 0.15, 0.6379, 0.9256], ["O", 0.9311, 0.3602, 0.8622], ["O", 0.4495, 0.0546, 0.9055], ["Ti", 0.7268, 0.0303, 0.8115], ["O", 0.2724, 0.7977, 0.4824], ["O", 0.789, 0.2837, 0.4779], ["Ti", 0.6111, 0.4323, 0.8959], ["O", 0.5777, 0.1767, 0.7134], ["Ti", 0.0616, 0.39, 0.5849], ["O", 0.6959, 0.4704, 0.9438], ["Ti", 0.4471, 0.6882, 0.6039], ["O", 0.4977, 0.9255, 0.4787], ["Si", 0.9138, 0.2759, 0.666], ["Ti", 0.7, 0.2952, 0.7375], ["O", 0.0487, 0.4863, 0.8054], ["Ti", 0.7883, 0.3041, 0.8423], ["O", 0.6547, 0.1808, 0.7871], ["Ti", 0.8446, 0.9052, 0.5171], ["O", 0.6872, 0.431, 0.8429], ["O", 0.0699, 0.0467, 0.8084], ["O", 0.5935, 0.7162, 0.959], ["O", 0.3889, 0.493, 0.7739], ["O", 0.9758, 0.2958, 0.5487], ["Ti", 0.3438, 0.9072, 0.9194], ["O", 0.1563, 0.083, 0.7217], ["O", 0.8813, 0.3789, 0.9948], ["O", 0.5881, 0.7165, 0.6311], ["O", 0.7139, 0.29, 0.5614], ["O", 0.8637, 0.9325, 0.8356], ["O", 0.4209, 0.5627, 0.6924], ["Ti", 0.5962, 0.416, 0.5422], ["Si", 0.3698, 0.9064, 0.6703], ["Ti", 0.0871, 0.9738, 0.7553], ["O", 0.2457, 0.7621, 0.9014], ["O", 0.637, 0.6708, 0.7186], ["O", 0.7261, 0.7616, 0.8705], ["Ti", 0.2574, 0.5355, 0.6744], ["O", 0.8904, 0.5943, 0.8575], ["O", 0.9687, 0.5099, 0.7239], ["O", 0.2909, 0.9495, 0.8588], ["O", 0.725, 0.8628, 0.6938], ["O", 0.4591, 0.302, 0.5544], ["Ti", 0.0367, 0.6549, 0.7053], ["O", 0.4013, 0.8476, 0.9706], ["O", 0.7083, 0.0209, 0.9466], ["Ti", 0.5908, 0.7258, 0.8993]]}, "definitions": "The barrier for holes is the channel's valence edge less the insulator's, and that for electrons is the insulator's conduction edge less the channel's. By our own rule, the glass's valence edge passes over one filled level for every 20 anions, which in oxides usually puts it 0.2 to 0.7 eV under the highest, and with nitrogen can put it further. Its conduction edge passes over up to as many empty levels that are spread over fewer than ten atoms.", "run_times": ["r²SCAN and HSE06 on the channel's crystal in our DFT code (8 atoms): 120 s on 16 vCPUs (Intel Xeon).", "melt, quench and vibrations of the glass with PET-MAD, 6 runs (108 atoms): 3,238 to 3,544 s each on 4 vCPUs (AMD EPYC).", "r²SCAN relaxation of the glass in our DFT code, 6 runs (108 atoms): 211 to 749 s each on 16 vCPUs (AMD EPYC, Intel Xeon).", "levels of the glass in our DFT code, once with HSE06 and twice with dielectric-dependent PBE0, 6 runs (108 atoms): 334 to 877 s each on 16 vCPUs (AMD EPYC, Intel Xeon).", "melt and quench of the insulator on the channel with PET-MAD, 10 runs (224 atoms): 777 to 1,998 s each on 16 vCPUs (AMD EPYC, Intel Xeon).", "r²SCAN relaxation of the stack in our DFT code, 10 runs (224 atoms): 154 to 647 s each on 16 vCPUs (AMD EPYC, Intel Xeon)."]}